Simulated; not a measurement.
{"formula": "K2S2", "space_group": "P-62m", "property": "electric field gradients and quadrupole couplings", "method": {"name": "r²SCAN+rVV10", "program": "dft", "known_error": "In our tests on 74 crystals, 83 quadrupole couplings of various elements lay typically 10% from the measured ones, and within 25% four times in five, though small ones can be far off."}, "notes": ["The gradients are for atoms at rest. Vzz is the tensor's principal value of largest size. A coupling is the size of eQVzz/h, for the isotope's tabulated quadrupole moment Q (Stone, IAEA, INDC(NDS)-0833, 2021). A site's number counts its element's sites in the structure's order.", "The remaining notes are on the crystal's structure and ground state.", "The gap in r²SCAN+rVV10 is typically 20 to 30% too narrow, by our tests."], "caution": "Some of these results are doubtful; see the notes after them.", "structure": {"cell": {"a": 8.45, "c": 5.779}, "sites": [["K", "3f", 0.3074, 0, 0], ["K", "3g", 0.6422, 0, 0.5], ["S", "2e", 0, 0, 0.3164], ["S", "4h", "1/3", "2/3", 0.185]], "relaxed_in": "r²SCAN+rVV10", "starting_structure": "a calculated one from the Materials Project"}, "values": {"sites": {"K1": {"Vzz_1e21_V_per_m2": -0.123, "asymmetry": 0.72, "Vzz_axis": "at right angles to c", "isotope": "39K", "quadrupole_coupling_size_MHz": 0.179, "highest_NQR_line_MHz": 0.097}, "K2": {"Vzz_1e21_V_per_m2": -0.22, "asymmetry": 0.9, "Vzz_axis": "along c", "isotope": "39K", "quadrupole_coupling_size_MHz": 0.315, "highest_NQR_line_MHz": 0.178}, "S1": {"Vzz_1e21_V_per_m2": 28.0, "asymmetry": 0.0, "isotope": "33S", "quadrupole_coupling_size_MHz": 47.1, "highest_NQR_line_MHz": 23.5}, "S2": {"Vzz_1e21_V_per_m2": 28.5, "asymmetry": 0.0, "isotope": "33S", "quadrupole_coupling_size_MHz": 47.7, "highest_NQR_line_MHz": 23.9}}}, "ground_state": {"method": "r²SCAN+rVV10", "program": "dft", "energy_above_hull_meV_per_atom": 0, "magnetic_order": "none"}, "notes_on_the_results": {"notes": ["Where the asymmetry is near 1, Vzz's sign and axis say little."]}, "run_times": {"this_property": ["r²SCAN+rVV10 single point with electric field gradients (12 atoms, 175 k-points): 17 s on 4 vCPUs (AMD EPYC)."]}}